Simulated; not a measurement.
{"series": "Capture at the levels of v_C in diamond", "what_changes": "the charge", "about": "These values are gathered from the members' own records, and the series may have further members that aren't given here. A pair of members is compared in the methods that have both. The methods disagree on it if two put it in opposite orders, each by more than any stated margin, and it's otherwise too close to tell if one is within that margin. Signs are counted likewise. A percentage is null where the mean size is within the margin. Agreement between methods doesn't show that they're right.", "quantities": [{"quantity": "the level above the valence band, in eV", "methods_and_checks": ["DFT, in supercells of 120 to 224 sites, with the screened hybrid HSE06, r²SCAN with 1/ε∞ of exact exchange (DD-r²SCAN), the middle-range hybrid HISS and plain r²SCAN. Each has its own band edges and its own curves, along the line between the two charges' minima. A small v is a vacancy. HSE06's levels passed their lab check, missing 55 measured ones, mostly in Si, Ge and GaN, by 0.13 eV on average (10% of the gap), while HISS's and r²SCAN's failed it. HSE06's differences within a host missed by 0.14 eV, nearly their own mean size, its only three in oxides were about 0.4 eV too shallow, and no gate oxide or silicon nitride was checked."], "members": [{"member": "(+2/+1)", "note": "It's outside the gap in r²SCAN.", "HSE06": 0.27, "DD-r²SCAN": 0.23, "HISS": 0.3, "r²SCAN": -0.12}, {"member": "(+1/0)", "note": "Its own record has further notes.", "HSE06": 0.77, "DD-r²SCAN": 0.68, "HISS": 0.72, "r²SCAN": 0.38}, {"member": "(-1/-2)", "HSE06": 4.79, "DD-r²SCAN": 4.99, "HISS": 5.34, "r²SCAN": 4.19}], "agreement": {"margin": 0.03, "all methods": {"on_each_member's_sign": {"agree": 2}, "on_each_pair's_order": {"agree": 3, "disagree": 0}}, "DD-r²SCAN against HSE06": {"on_each_member's_sign": {"agree": 3, "disagree": 0}, "on_each_pair's_order": {"agree": 3, "disagree": 0}, "mean_difference": 0.0233, "mean_absolute_difference_as_percent_of_the_mean_size": 5.7, "mean_absolute_difference_in_changes_between_members_as_percent_of_their_mean_size": 6.4}, "HISS against HSE06": {"on_each_member's_sign": {"agree": 3, "disagree": 0}, "on_each_pair's_order": {"agree": 3, "disagree": 0}, "mean_difference": 0.177, "mean_absolute_difference_as_percent_of_the_mean_size": 10.8, "mean_absolute_difference_in_changes_between_members_as_percent_of_their_mean_size": 13.3}, "r²SCAN against HSE06": {"on_each_member's_sign": {"agree": 2}, "on_each_pair's_order": {"agree": 3, "disagree": 0}, "mean_difference": -0.46, "mean_absolute_difference_as_percent_of_the_mean_size": 23.7, "mean_absolute_difference_in_changes_between_members_as_percent_of_their_mean_size": 4.6}}}, {"quantity": "the mean of the two charges' relaxation energies, in eV", "methods_and_checks": ["DFT, in supercells of 120 to 224 sites, with the screened hybrid HSE06, r²SCAN with 1/ε∞ of exact exchange (DD-r²SCAN), the middle-range hybrid HISS and plain r²SCAN. Each has its own band edges and its own curves, along the line between the two charges' minima. A small v is a vacancy. These missed their lab check: 20 in HSE06, mostly in GaN, were too large by 0.17 eV on average (53% of their mean), as an offset and not a factor, though changes within a host were good to 28%."], "members": [{"member": "(+2/+1)", "HSE06": 0.12, "DD-r²SCAN": 0.12, "HISS": 0.13, "r²SCAN": 0.11}, {"member": "(+1/0)", "note": "Its own record has further notes.", "HSE06": 0.11, "DD-r²SCAN": 0.11, "HISS": 0.12, "r²SCAN": 0.1}, {"member": "(-1/-2)", "HSE06": 0.1, "DD-r²SCAN": 0.1, "HISS": 0.1, "r²SCAN": 0.1}], "agreement": {"margin": 0.03, "all methods": {"on_each_member's_sign": {"agree": 3, "disagree": 0}, "on_each_pair's_order": {"agree": 0, "disagree": 0, "too_close_to_tell": 3}}, "DD-r²SCAN against HSE06": {"on_each_member's_sign": {"agree": 3, "disagree": 0}, "on_each_pair's_order": {"agree": 0, "disagree": 0, "too_close_to_tell": 3}, "mean_difference": 0.0, "mean_absolute_difference_as_percent_of_the_mean_size": 0.0, "mean_absolute_difference_in_changes_between_members_as_percent_of_their_mean_size": null}, "HISS against HSE06": {"on_each_member's_sign": {"agree": 3, "disagree": 0}, "on_each_pair's_order": {"agree": 0, "disagree": 0, "too_close_to_tell": 3}, "mean_difference": 0.00667, "mean_absolute_difference_as_percent_of_the_mean_size": 6.1, "mean_absolute_difference_in_changes_between_members_as_percent_of_their_mean_size": null}, "r²SCAN against HSE06": {"on_each_member's_sign": {"agree": 3, "disagree": 0}, "on_each_pair's_order": {"agree": 0, "disagree": 0, "too_close_to_tell": 3}, "mean_difference": -0.00667, "mean_absolute_difference_as_percent_of_the_mean_size": 6.1, "mean_absolute_difference_in_changes_between_members_as_percent_of_their_mean_size": null}}}, {"quantity": "the classical barrier to capturing a hole, in eV, where the level is in the gap and the curves give one under 2.5", "methods_and_checks": ["DFT, in supercells of 120 to 224 sites, with the screened hybrid HSE06, r²SCAN with 1/ε∞ of exact exchange (DD-r²SCAN), the middle-range hybrid HISS and plain r²SCAN. Each has its own band edges and its own curves, along the line between the two charges' minima. A small v is a vacancy. These missed their lab check: half of 16 in HSE06 were 0.12 to 2.3 eV where the measured activation energy is under 0.09, so a high one doesn't show that the real capture is slow."], "members": [{"member": "(+2/+1)", "HSE06": 0.04, "DD-r²SCAN": 0.02, "HISS": 0.05}, {"member": "(+1/0)", "note": "Its own record has further notes."}, {"member": "(-1/-2)", "note": "HSE06's is over 2.5."}]}]}